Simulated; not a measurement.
{"formula": "Cs2LiAgF6", "space_group": "P-3m1", "property": "Bader charges", "method": {"name": "r²SCAN, with Bader's analysis of the density", "program": "our DFT code", "known_error": "In our tests on over 100 crystals, our DFT code's and VASP's mean charges of an element differed by 0.01 e in the median, and by about 0.3 e at most, in perchlorates, where our DFT code's match a calculation with all the electrons."}, "notes": ["A Bader charge is not an oxidation state: in a salt it's usually smaller, and in an alloy it also counts how the atoms share the space.", "Our own script averages the atoms' charges, and gives any maximum of the density on a bond between two like atoms of a non-metal or metalloid to those atoms.", "The remaining notes are on the crystal's structure and ground state.", "r²SCAN can choose the wrong magnetic order, or give one to a crystal that really has none."], "caution": "The crystal's structure or ground state is in some doubt; see the notes after the results.", "structure": {"cell": {"a": 6.258, "c": 5.26}, "sites": [["Cs", "2d", "1/3", "2/3", 0.2281], ["Li", "1a", 0, 0, 0], ["Ag", "1b", 0, 0, 0.5], ["F", "6i", 0.1465, 0.8535, 0.7548]], "relaxed_in": "r²SCAN", "starting_structure": "a calculated one, made by putting other elements into a structure from the Materials Project or the Crystallography Open Database and relaxing it with the learned potential PET-OMat"}, "values": {"mean_charges_e": {"Cs": 0.94, "Li": 0.91, "Ag": 1.5, "F": -0.71}, "mean_basin_volumes_Å3": {"Cs": 34.4, "Li": 2.9, "Ag": 12.4, "F": 15.7}}, "ground_state": {"method": "r²SCAN", "program": "our DFT code", "energy_above_hull_meV_per_atom": 19, "magnetic_order": "ferromagnetic", "kind_of_order_is_decided_in_this_method": false}, "notes_on_the_results": {"notes": ["The remaining notes are on the crystal's structure and ground state.", "The magnetic order is undecided, since the lowest states are too close to rank with confidence.", "Without a U, the gap in r²SCAN of a compound with moments on an open d shell can be several times too narrow."]}, "run_times": {"this_property": ["Our DFT code, r²SCAN single point with Bader charges (10 atoms, 252 k-points, spin-polarised): 29 s on 4 vCPUs (Intel Xeon)."]}}